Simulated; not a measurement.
{"material": "amorphous Sc₀.₇La₀.₃O₁.₅ on 4H-SiC", "family": "amorphous insulators on GaN and silicon carbide", "design": {"channel": "4H-SiC", "host": "Sc", "guest": "La", "share": 0.3, "nitrogen": 0}, "what": "one periodic stack of amorphous Sc₀.₇La₀.₃O₁.₅ and 4H-SiC(0001), with two interfaces", "formula": "La12Sc28C120H24O72Si120", "method": "Quenched from the melt with the learned potential PET-MAD, and partly relaxed in r²SCAN with the channel's inner planes held. The barriers use this stack's line-up, HSE06 edges for the channel, and dielectric-dependent PBE0 edges for the vibrating glass. The channel is two mirrored halves, whose backs are capped with hydrogen and face each other across a gap.", "check_against_measurements": {"summary": "Barriers for holes were compared with 18 photoemission values from three groups, mostly of simple oxides on GaN. A change of insulator within one group's values was 0.63 eV off, against 1.03 eV for predicting no change, but among the metal oxides alone it was hardly better than predicting no change. Barriers for electrons failed the same check (1.6 eV off, no better than no change), and oxynitrides, the interface's own dipole and the other properties are unchecked.", "properties": {"barrier for holes": {"bar": "missed, with an error in a change of 0.63 eV, where 0.5 was allowed and predicting no change gives 1.03", "least_change_taken_as_resolved": "0.65 eV"}}, "failed": {"barrier for electrons": "an error in a change of 1.63 eV, against a bar of 0.50 and 1.60 for predicting no change"}}, "known_limit": "Against 12 measured cases on GaN and SiC, ten of this method's conduction edges were within about 0.8 eV, as often high as low. MgO's was about 3 eV too low, and that of an oxide of Al and Ti 1.5 eV too high. So a change in the barrier for electrons between insulators was no better than predicting none.", "caveats": ["By our own rule, a cell is partly crystallised if its cations' strongest Bragg peak is over half a perfect crystal's. Glassy ones have 0.15 to 0.4 of it, and some lie between.", "The hybrid's gaps of these glasses can miss those of real films by about 2 eV either way. Silica's is 9.9 eV against a measured 8.9 (Afanas'ev and Stesmans, 2000), and MgO's barriers on GaN are 2.3 eV for holes and 0.1 for electrons, against a measured 1.2 and 2.8 (Supardan and colleagues, 2019)."], "quench_ps": 13.8, "partly_crystallised": false, "strongest_bragg_peak_of_the_cations": 0.255, "barriers_ev": {"electrons": 0.334, "holes": 2.268}, "r2scan_gap_at_one_k_point_ev": 1.406, "largest_force_left_ev_angstrom": 0.111, "structure_from_learned_potential": {"lattice_angstrom": [[9.228, 5.328, 0.0], [-9.228, 5.328, 0.0], [0.0, 0.0, 45.82]], "sites_fractional": [["Si", 0.0006, 0.5009, 0.5991], ["Si", 0.1733, 0.8332, 0.5974], ["Si", 0.0027, 0.0029, 0.5991], ["Si", 0.1666, 0.3368, 0.5984], ["Si", 0.3305, 0.6619, 0.5976], ["Si", 0.3364, 0.1667, 0.5978], ["Si", 0.4986, 0.4991, 0.5993], ["Si", 0.6697, 0.8375, 0.6006], ["Si", 0.5009, 0.0034, 0.5934], ["Si", 0.668, 0.3389, 0.6], ["Si", 0.838, 0.6711, 0.5986], ["Si", 0.8341, 0.1694, 0.5993], ["C", 0.1666, 0.6642, 0.5838], ["C", 0.3347, 0.0012, 0.5827], ["C", 0.1685, 0.1696, 0.5849], ["C", 0.3341, 0.4997, 0.5839], ["C", 0.5, 0.8329, 0.5852], ["C", 0.5024, 0.3353, 0.5846], ["C", 0.6675, 0.6692, 0.5858], ["C", 0.8344, 0.0024, 0.5853], ["C", 0.6689, 0.1715, 0.5847], ["C", 0.8351, 0.5024, 0.5849], ["C", 0.005, 0.8369, 0.5846], ["C", 0.9992, 0.3342, 0.5845], ["Si", 0.1659, 0.6655, 0.5431], ["Si", 0.3333, 0.0002, 0.5422], ["Si", 0.1667, 0.1673, 0.5436], ["Si", 0.3334, 0.4995, 0.5431], ["Si", 0.5002, 0.833, 0.5432], ["Si", 0.5008, 0.3342, 0.5435], ["Si", 0.6667, 0.6672, 0.5441], ["Si", 0.8337, 0.0003, 0.5439], ["Si", 0.6673, 0.168, 0.5431], ["Si", 0.8335, 0.5004, 0.5437], ["Si", 0.0007, 0.834, 0.5435], ["Si", 0.9998, 0.3334, 0.5435], ["C", 0.1667, 0.5, 0.5295], ["C", 0.3333, 0.8333, 0.5295], ["C", 0.1667, 1.0, 0.5295], ["C", 0.3333, 0.3333, 0.5295], ["C", 0.5, 0.6667, 0.5295], ["C", 0.5, 0.1667, 0.5295], ["C", 0.6667, 0.5, 0.5295], ["C", 0.8333, 0.8333, 0.5295], ["C", 0.6667, 1.0, 0.5295], ["C", 0.8333, 0.3333, 0.5295], ["C", 0.0, 0.6667, 0.5295], ["C", 0.0, 0.1667, 0.5295], ["Si", 0.1667, 0.5, 0.4882], ["Si", 0.3333, 0.8333, 0.4882], ["Si", 0.1667, 1.0, 0.4882], ["Si", 0.3333, 0.3333, 0.4882], ["Si", 0.5, 0.6667, 0.4882], ["Si", 0.5, 0.1667, 0.4882], ["Si", 0.6667, 0.5, 0.4882], ["Si", 0.8333, 0.8333, 0.4882], ["Si", 0.6667, 1.0, 0.4882], ["Si", 0.8333, 0.3333, 0.4882], ["Si", 0.0, 0.6667, 0.4882], ["Si", 0.0, 0.1667, 0.4882], ["C", 0.1667, 0.6667, 0.4744], ["C", 0.3333, 0.0, 0.4744], ["C", 0.1667, 0.1667, 0.4744], ["C", 0.3333, 0.5, 0.4744], ["C", 0.5, 0.8333, 0.4744], ["C", 0.5, 0.3333, 0.4744], ["C", 0.6667, 0.6667, 0.4744], ["C", 0.8333, 0.0, 0.4744], ["C", 0.6667, 0.1667, 0.4744], ["C", 0.8333, 0.5, 0.4744], ["C", 0.0, 0.8333, 0.4744], ["C", 0.0, 0.3333, 0.4744], ["Si", 0.1667, 0.6667, 0.4332], ["Si", 0.3333, 0.0, 0.4332], ["Si", 0.1667, 0.1667, 0.4332], ["Si", 0.3333, 0.5, 0.4332], ["Si", 0.5, 0.8333, 0.4332], ["Si", 0.5, 0.3333, 0.4332], ["Si", 0.6667, 0.6667, 0.4332], ["Si", 0.8333, 0.0, 0.4332], ["Si", 0.6667, 0.1667, 0.4332], ["Si", 0.8333, 0.5, 0.4332], ["Si", 0.0, 0.8333, 0.4332], ["Si", 0.0, 0.3333, 0.4332], ["C", 1.0, 0.5, 0.4196], ["C", 0.1667, 0.8333, 0.4196], ["C", 0.0, 0.0, 0.4196], ["C", 0.1667, 0.3333, 0.4196], ["C", 0.3333, 0.6667, 0.4196], ["C", 0.3333, 0.1667, 0.4196], ["C", 0.5, 0.5, 0.4196], ["C", 0.6667, 0.8333, 0.4196], ["C", 0.5, 1.0, 0.4196], ["C", 0.6667, 0.3333, 0.4196], ["C", 0.8333, 0.6667, 0.4196], ["C", 0.8333, 0.1667, 0.4196], ["Si", 1.0, 0.5, 0.3783], ["Si", 0.1667, 0.8333, 0.3783], ["Si", 0.0, 0.0, 0.3783], ["Si", 0.1667, 0.3333, 0.3783], ["Si", 0.3333, 0.6667, 0.3783], ["Si", 0.3333, 0.1667, 0.3783], ["Si", 0.5, 0.5, 0.3783], ["Si", 0.6667, 0.8333, 0.3783], ["Si", 0.5, 1.0, 0.3783], ["Si", 0.6667, 0.3333, 0.3783], ["Si", 0.8333, 0.6667, 0.3783], ["Si", 0.8333, 0.1667, 0.3783], ["C", 0.1667, 0.6667, 0.3645], ["C", 0.3333, 0.0, 0.3645], ["C", 0.1667, 0.1667, 0.3645], ["C", 0.3333, 0.5, 0.3645], ["C", 0.5, 0.8333, 0.3645], ["C", 0.5, 0.3333, 0.3645], ["C", 0.6667, 0.6667, 0.3645], ["C", 0.8333, 0.0, 0.3645], ["C", 0.6667, 0.1667, 0.3645], ["C", 0.8333, 0.5, 0.3645], ["C", 0.0, 0.8333, 0.3645], ["C", 0.0, 0.3333, 0.3645], ["H", 0.1667, 0.6667, 0.3412], ["H", 0.3333, 0.0, 0.3412], ["H", 0.1667, 0.1667, 0.3412], ["H", 0.3333, 0.5, 0.3412], ["H", 0.5, 0.8333, 0.3412], ["H", 0.5, 0.3333, 0.3412], ["H", 0.6667, 0.6667, 0.3412], ["H", 0.8333, 0.0, 0.3412], ["H", 0.6667, 0.1667, 0.3412], ["H", 0.8333, 0.5, 0.3412], ["H", 0.0, 0.8333, 0.3412], ["H", 0.0, 0.3333, 0.3412], ["Si", 0.0057, 0.5052, 0.0005], ["Si", 0.1676, 0.8402, 0.9972], ["Si", 0.9967, 0.0012, 0.999], ["Si", 0.1623, 0.3299, 0.9993], ["Si", 0.3321, 0.6734, 0.999], ["Si", 0.3345, 0.1698, 0.0019], ["Si", 0.4992, 0.5013, 0.0017], ["Si", 0.6657, 0.8345, 0.998], ["Si", 0.4976, 0.0033, 0.9997], ["Si", 0.6663, 0.3357, 0.0023], ["Si", 0.8326, 0.6654, 0.9981], ["Si", 0.8314, 0.1705, 0.9987], ["C", 0.1687, 0.6747, 0.0131], ["C", 0.3323, 0.0014, 0.0138], ["C", 0.1649, 0.1665, 0.0139], ["C", 0.3302, 0.5024, 0.0128], ["C", 0.5004, 0.8363, 0.0126], ["C", 0.4997, 0.3363, 0.0151], ["C", 0.6675, 0.6692, 0.013], ["C", 0.8306, 0.002, 0.0125], ["C", 0.6649, 0.1674, 0.014], ["C", 0.8356, 0.5026, 0.0138], ["C", 0.9986, 0.8339, 0.0121], ["C", 0.999, 0.334, 0.0134], ["Si", 0.1674, 0.6688, 0.0546], ["Si", 0.3327, 0.9994, 0.0549], ["Si", 0.1658, 0.1665, 0.055], ["Si", 0.3324, 0.5006, 0.0546], ["Si", 0.5002, 0.8337, 0.0544], ["Si", 0.4998, 0.3338, 0.0558], ["Si", 0.6674, 0.6677, 0.0546], ["Si", 0.8327, 0.0002, 0.0542], ["Si", 0.6665, 0.1663, 0.055], ["Si", 0.8342, 0.501, 0.0549], ["Si", 0.9999, 0.8331, 0.054], ["Si", 0.9996, 0.333, 0.0547], ["C", 0.1667, 0.5, 0.0686], ["C", 0.3333, 0.8333, 0.0686], ["C", 0.1667, 1.0, 0.0686], ["C", 0.3333, 0.3333, 0.0686], ["C", 0.5, 0.6667, 0.0686], ["C", 0.5, 0.1667, 0.0686], ["C", 0.6667, 0.5, 0.0686], ["C", 0.8333, 0.8333, 0.0686], ["C", 0.6667, 1.0, 0.0686], ["C", 0.8333, 0.3333, 0.0686], ["C", 0.0, 0.6667, 0.0686], ["C", 0.0, 0.1667, 0.0686], ["Si", 0.1667, 0.5, 0.1099], ["Si", 0.3333, 0.8333, 0.1099], ["Si", 0.1667, 1.0, 0.1099], ["Si", 0.3333, 0.3333, 0.1099], ["Si", 0.5, 0.6667, 0.1099], ["Si", 0.5, 0.1667, 0.1099], ["Si", 0.6667, 0.5, 0.1099], ["Si", 0.8333, 0.8333, 0.1099], ["Si", 0.6667, 1.0, 0.1099], ["Si", 0.8333, 0.3333, 0.1099], ["Si", 0.0, 0.6667, 0.1099], ["Si", 0.0, 0.1667, 0.1099], ["C", 0.1667, 0.6667, 0.1237], ["C", 0.3333, 0.0, 0.1237], ["C", 0.1667, 0.1667, 0.1237], ["C", 0.3333, 0.5, 0.1237], ["C", 0.5, 0.8333, 0.1237], ["C", 0.5, 0.3333, 0.1237], ["C", 0.6667, 0.6667, 0.1237], ["C", 0.8333, 0.0, 0.1237], ["C", 0.6667, 0.1667, 0.1237], ["C", 0.8333, 0.5, 0.1237], ["C", 0.0, 0.8333, 0.1237], ["C", 0.0, 0.3333, 0.1237], ["Si", 0.1667, 0.6667, 0.1649], ["Si", 0.3333, 0.0, 0.1649], ["Si", 0.1667, 0.1667, 0.1649], ["Si", 0.3333, 0.5, 0.1649], ["Si", 0.5, 0.8333, 0.1649], ["Si", 0.5, 0.3333, 0.1649], ["Si", 0.6667, 0.6667, 0.1649], ["Si", 0.8333, 0.0, 0.1649], ["Si", 0.6667, 0.1667, 0.1649], ["Si", 0.8333, 0.5, 0.1649], ["Si", 0.0, 0.8333, 0.1649], ["Si", 0.0, 0.3333, 0.1649], ["C", 1.0, 0.5, 0.1785], ["C", 0.1667, 0.8333, 0.1785], ["C", 0.0, 0.0, 0.1785], ["C", 0.1667, 0.3333, 0.1785], ["C", 0.3333, 0.6667, 0.1785], ["C", 0.3333, 0.1667, 0.1785], ["C", 0.5, 0.5, 0.1785], ["C", 0.6667, 0.8333, 0.1785], ["C", 0.5, 1.0, 0.1785], ["C", 0.6667, 0.3333, 0.1785], ["C", 0.8333, 0.6667, 0.1785], ["C", 0.8333, 0.1667, 0.1785], ["Si", 1.0, 0.5, 0.2198], ["Si", 0.1667, 0.8333, 0.2198], ["Si", 0.0, 0.0, 0.2198], ["Si", 0.1667, 0.3333, 0.2198], ["Si", 0.3333, 0.6667, 0.2198], ["Si", 0.3333, 0.1667, 0.2198], ["Si", 0.5, 0.5, 0.2198], ["Si", 0.6667, 0.8333, 0.2198], ["Si", 0.5, 1.0, 0.2198], ["Si", 0.6667, 0.3333, 0.2198], ["Si", 0.8333, 0.6667, 0.2198], ["Si", 0.8333, 0.1667, 0.2198], ["C", 0.1667, 0.6667, 0.2336], ["C", 0.3333, 0.0, 0.2336], ["C", 0.1667, 0.1667, 0.2336], ["C", 0.3333, 0.5, 0.2336], ["C", 0.5, 0.8333, 0.2336], ["C", 0.5, 0.3333, 0.2336], ["C", 0.6667, 0.6667, 0.2336], ["C", 0.8333, 0.0, 0.2336], ["C", 0.6667, 0.1667, 0.2336], ["C", 0.8333, 0.5, 0.2336], ["C", 0.0, 0.8333, 0.2336], ["C", 0.0, 0.3333, 0.2336], ["H", 0.1667, 0.6667, 0.2569], ["H", 0.3333, 0.0, 0.2569], ["H", 0.1667, 0.1667, 0.2569], ["H", 0.3333, 0.5, 0.2569], ["H", 0.5, 0.8333, 0.2569], ["H", 0.5, 0.3333, 0.2569], ["H", 0.6667, 0.6667, 0.2569], ["H", 0.8333, 0.0, 0.2569], ["H", 0.6667, 0.1667, 0.2569], ["H", 0.8333, 0.5, 0.2569], ["H", 0.0, 0.8333, 0.2569], ["H", 0.0, 0.3333, 0.2569], ["O", 0.3288, 0.6751, 0.9625], ["O", 0.9771, 0.5839, 0.8965], ["Sc", 0.2555, 0.0959, 0.8712], ["La", 0.2839, 0.2698, 0.6656], ["O", 0.4945, 0.349, 0.6958], ["O", 0.5298, 0.892, 0.9052], ["Sc", 0.2336, 0.6886, 0.7799], ["Sc", 0.2569, 0.8568, 0.7173], ["Sc", 0.921, 0.3707, 0.8004], ["La", 0.4603, 0.869, 0.6588], ["La", 0.6208, 0.163, 0.8644], ["O", 0.2277, 0.3228, 0.8699], ["Sc", 0.4415, 0.4116, 0.8872], ["O", 0.186, 0.5518, 0.7465], ["O", 0.2612, 0.8831, 0.8011], ["O", 0.6612, 0.8317, 0.9616], ["O", 0.66, 0.3363, 0.9669], ["O", 0.8237, 0.0596, 0.8557], ["O", 0.1786, 0.8629, 0.9609], ["O", 0.6163, 0.4449, 0.9143], ["O", 0.5608, 0.8074, 0.7015], ["Sc", 0.3256, 0.5017, 0.9468], ["O", 0.45, 0.5781, 0.9109], ["O", 0.7324, 0.5841, 0.7357], ["La", 0.6697, 0.5739, 0.6703], ["La", 0.7399, 0.816, 0.7362], ["La", 0.0024, 0.8212, 0.8055], ["O", 0.9586, 0.1902, 0.8026], ["O", 0.9567, 0.7222, 0.8504], ["O", 0.8525, 0.5158, 0.6872], ["O", 0.3077, 0.0577, 0.7353], ["O", 0.3393, 0.1536, 0.6324], ["O", 0.1662, 0.3271, 0.9636], ["Sc", 0.7477, 0.1741, 0.7394], ["Sc", 0.0286, 0.1997, 0.8469], ["La", 0.044, 0.8418, 0.6655], ["O", 0.4896, 0.4879, 0.6345], ["O", 0.0038, 0.4955, 0.635], ["O", 0.0011, 0.344, 0.6867], ["Sc", 0.3444, 0.8429, 0.8375], ["Sc", 0.432, 0.0555, 0.771], ["La", 0.8591, 0.0411, 0.6734], ["O", 0.2545, 0.7018, 0.6896], ["O", 0.326, 0.6537, 0.6332], ["O", 0.3767, 0.201, 0.7894], ["O", 0.5589, 0.9492, 0.8368], ["O", 0.372, 0.8444, 0.7501], ["O", 0.8481, 0.68, 0.634], ["Sc", 0.6594, 0.6411, 0.9373], ["Sc", 0.1674, 0.0386, 0.9415], ["O", 0.1968, 0.834, 0.632], ["O", 0.1679, 0.3521, 0.634], ["Sc", 0.0901, 0.3571, 0.7267], ["O", 0.4989, 0.634, 0.7542], ["O", 0.2399, 0.6707, 0.8655], ["O", 0.8192, 0.1731, 0.9629], ["O", 0.0038, 0.005, 0.6346], ["Sc", 0.2749, 0.5082, 0.8441], ["Sc", 0.116, 0.0472, 0.7322], ["O", 0.8195, 0.6507, 0.9621], ["Sc", 0.9418, 0.7511, 0.892], ["O", 0.7207, 0.8269, 0.8], ["O", 0.4638, 0.2651, 0.8582], ["O", 0.0945, 0.071, 0.6902], ["Sc", 0.8288, 0.3419, 0.6629], ["Sc", 0.6502, 0.0099, 0.9404], ["La", 0.2863, 0.8035, 0.9145], ["O", 0.2824, 0.4656, 0.6982], ["O", 0.3548, 0.9777, 0.8699], ["O", 0.3289, 0.205, 0.9107], ["Sc", 0.9951, 0.55, 0.8528], ["Sc", 0.743, 0.017, 0.8101], ["O", 0.191, 0.2555, 0.7469], ["O", 0.5928, 0.5021, 0.7943], ["O", 0.4943, 0.0048, 0.9634], ["O", 0.0217, 0.5141, 0.9655], ["Sc", 0.3765, 0.6552, 0.7211], ["O", 0.4948, 0.4996, 0.9655], ["O", 0.0019, 0.007, 0.9636], ["O", 0.0314, 0.5945, 0.8009], ["O", 0.579, 0.2213, 0.743], ["O", 0.3572, 0.6782, 0.8116], ["O", 0.058, 0.4061, 0.8389], ["O", 0.0477, 0.7847, 0.7243], ["O", 0.0273, 0.9836, 0.7716], ["Sc", 0.5095, 0.25, 0.9358], ["O", 0.826, 0.1769, 0.6347], ["O", 0.6791, 0.3479, 0.6355], ["O", 0.6553, 0.0859, 0.7799], ["O", 0.2871, 0.387, 0.8086], ["La", 0.8517, 0.411, 0.9334], ["O", 0.119, 0.0716, 0.8341], ["Sc", 0.5292, 0.6471, 0.7982], ["Sc", 0.8988, 0.5626, 0.7278], ["La", 0.4871, 0.3953, 0.7482], ["O", 0.8017, 0.3658, 0.8355], ["O", 0.7707, 0.7656, 0.9026], ["Sc", 0.169, 0.5131, 0.6633], ["O", 0.6648, 0.8505, 0.6359], ["O", 0.1242, 0.9269, 0.9026], ["O", 0.868, 0.0808, 0.7276], ["O", 0.4945, 0.5594, 0.8489], ["O", 0.9022, 0.3705, 0.7512], ["O", 0.3591, 0.9895, 0.6834], ["O", 0.3435, 0.1716, 0.9662], ["La", 0.6236, 0.8014, 0.8721], ["Sc", 0.507, 0.1721, 0.7016], ["O", 0.8243, 0.8118, 0.6894], ["Sc", 0.4532, 0.3566, 0.8206], ["Sc", 0.1562, 0.188, 0.79], ["O", 0.6461, 0.1867, 0.9149], ["O", 0.6894, 0.1687, 0.6922]]}, "structure_after_r2scan": {"lattice_angstrom": [[9.228, 5.328, 0.0], [-9.228, 5.328, 0.0], [0.0, 0.0, 45.82]], "sites_fractional": [["Si", 0.9977, 0.4968, 0.599], ["Si", 0.1697, 0.829, 0.5978], ["Si", 0.0012, 0.9988, 0.5992], ["Si", 0.1648, 0.3335, 0.5981], ["Si", 0.3264, 0.6577, 0.598], ["Si", 0.3364, 0.1649, 0.5979], ["Si", 0.4956, 0.4955, 0.5993], ["Si", 0.667, 0.8345, 0.6007], ["Si", 0.4989, 0.0003, 0.5892], ["Si", 0.6646, 0.3352, 0.5995], ["Si", 0.8341, 0.6666, 0.5989], ["Si", 0.8333, 0.1647, 0.5985], ["C", 0.164, 0.6614, 0.5841], ["C", 0.3318, 0.9978, 0.5828], ["C", 0.1675, 0.1663, 0.5853], ["C", 0.3324, 0.4976, 0.584], ["C", 0.4972, 0.8302, 0.5856], ["C", 0.5003, 0.3327, 0.5844], ["C", 0.6648, 0.6664, 0.5861], ["C", 0.8329, 0.9982, 0.5853], ["C", 0.667, 0.1679, 0.5846], ["C", 0.8325, 0.499, 0.5851], ["C", 0.0022, 0.8328, 0.585], ["C", 0.9977, 0.3313, 0.5844], ["Si", 0.1651, 0.6646, 0.5432], ["Si", 0.3323, 0.9997, 0.5418], ["Si", 0.1668, 0.1671, 0.5437], ["Si", 0.3327, 0.499, 0.5433], ["Si", 0.4994, 0.8319, 0.5426], ["Si", 0.5004, 0.3341, 0.5435], ["Si", 0.6667, 0.6668, 0.5442], ["Si", 0.8339, 0.9993, 0.5438], ["Si", 0.6674, 0.168, 0.5425], ["Si", 0.8331, 0.5001, 0.5438], ["Si", 0.0001, 0.8329, 0.5437], ["Si", 0.9999, 0.3329, 0.5434], ["C", 0.1667, 0.5, 0.5295], ["C", 0.3333, 0.8333, 0.5295], ["C", 0.1667, 1.0, 0.5295], ["C", 0.3333, 0.3333, 0.5295], ["C", 0.5, 0.6667, 0.5295], ["C", 0.5, 0.1667, 0.5295], ["C", 0.6667, 0.5, 0.5295], ["C", 0.8333, 0.8333, 0.5295], ["C", 0.6667, 1.0, 0.5295], ["C", 0.8333, 0.3333, 0.5295], ["C", 0.0, 0.6667, 0.5295], ["C", 0.0, 0.1667, 0.5295], ["Si", 0.1667, 0.5, 0.4882], ["Si", 0.3333, 0.8333, 0.4882], ["Si", 0.1667, 1.0, 0.4882], ["Si", 0.3333, 0.3333, 0.4882], ["Si", 0.5, 0.6667, 0.4882], ["Si", 0.5, 0.1667, 0.4882], ["Si", 0.6667, 0.5, 0.4882], ["Si", 0.8333, 0.8333, 0.4882], ["Si", 0.6667, 1.0, 0.4882], ["Si", 0.8333, 0.3333, 0.4882], ["Si", 0.0, 0.6667, 0.4882], ["Si", 0.0, 0.1667, 0.4882], ["C", 0.1667, 0.6667, 0.4744], ["C", 0.3333, 0.0, 0.4744], ["C", 0.1667, 0.1667, 0.4744], ["C", 0.3333, 0.5, 0.4744], ["C", 0.5, 0.8333, 0.4744], ["C", 0.5, 0.3333, 0.4744], ["C", 0.6667, 0.6667, 0.4744], ["C", 0.8333, 0.0, 0.4744], ["C", 0.6667, 0.1667, 0.4744], ["C", 0.8333, 0.5, 0.4744], ["C", 0.0, 0.8333, 0.4744], ["C", 0.0, 0.3333, 0.4744], ["Si", 0.1667, 0.6667, 0.4332], ["Si", 0.3333, 0.0, 0.4332], ["Si", 0.1667, 0.1667, 0.4332], ["Si", 0.3333, 0.5, 0.4332], ["Si", 0.5, 0.8333, 0.4332], ["Si", 0.5, 0.3333, 0.4332], ["Si", 0.6667, 0.6667, 0.4332], ["Si", 0.8333, 0.0, 0.4332], ["Si", 0.6667, 0.1667, 0.4332], ["Si", 0.8333, 0.5, 0.4332], ["Si", 0.0, 0.8333, 0.4332], ["Si", 0.0, 0.3333, 0.4332], ["C", 1.0, 0.5, 0.4196], ["C", 0.1667, 0.8333, 0.4196], ["C", 0.0, 0.0, 0.4196], ["C", 0.1667, 0.3333, 0.4196], ["C", 0.3333, 0.6667, 0.4196], ["C", 0.3333, 0.1667, 0.4196], ["C", 0.5, 0.5, 0.4196], ["C", 0.6667, 0.8333, 0.4196], ["C", 0.5, 1.0, 0.4196], ["C", 0.6667, 0.3333, 0.4196], ["C", 0.8333, 0.6667, 0.4196], ["C", 0.8333, 0.1667, 0.4196], ["Si", 1.0, 0.5, 0.3783], ["Si", 0.1667, 0.8333, 0.3783], ["Si", 0.0, 0.0, 0.3783], ["Si", 0.1667, 0.3333, 0.3783], ["Si", 0.3333, 0.6667, 0.3783], ["Si", 0.3333, 0.1667, 0.3783], ["Si", 0.5, 0.5, 0.3783], ["Si", 0.6667, 0.8333, 0.3783], ["Si", 0.5, 1.0, 0.3783], ["Si", 0.6667, 0.3333, 0.3783], ["Si", 0.8333, 0.6667, 0.3783], ["Si", 0.8333, 0.1667, 0.3783], ["C", 0.1667, 0.6667, 0.3645], ["C", 0.3333, 0.0, 0.3645], ["C", 0.1667, 0.1667, 0.3645], ["C", 0.3333, 0.5, 0.3645], ["C", 0.5, 0.8333, 0.3645], ["C", 0.5, 0.3333, 0.3645], ["C", 0.6667, 0.6667, 0.3645], ["C", 0.8333, 0.0, 0.3645], ["C", 0.6667, 0.1667, 0.3645], ["C", 0.8333, 0.5, 0.3645], ["C", 0.0, 0.8333, 0.3645], ["C", 0.0, 0.3333, 0.3645], ["H", 0.1667, 0.6667, 0.3412], ["H", 0.3333, 0.0, 0.3412], ["H", 0.1667, 0.1667, 0.3412], ["H", 0.3333, 0.5, 0.3412], ["H", 0.5, 0.8333, 0.3412], ["H", 0.5, 0.3333, 0.3412], ["H", 0.6667, 0.6667, 0.3412], ["H", 0.8333, 0.0, 0.3412], ["H", 0.6667, 0.1667, 0.3412], ["H", 0.8333, 0.5, 0.3412], ["H", 0.0, 0.8333, 0.3412], ["H", 0.0, 0.3333, 0.3412], ["Si", 0.0055, 0.5033, 0.0004], ["Si", 0.1684, 0.8374, 0.9979], ["Si", 0.9988, 0.0003, 0.9992], ["Si", 0.1629, 0.3289, 0.9997], ["Si", 0.3331, 0.6718, 0.9989], ["Si", 0.3341, 0.1681, 0.002], ["Si", 0.5006, 0.4998, 0.0023], ["Si", 0.6671, 0.8324, 0.9984], ["Si", 0.4993, 0.004, 0.0001], ["Si", 0.6689, 0.3351, 0.0024], ["Si", 0.8342, 0.6641, 0.9986], ["Si", 0.833, 0.1684, 0.9992], ["C", 0.1695, 0.6723, 0.0131], ["C", 0.3329, 0.0003, 0.0139], ["C", 0.1657, 0.1659, 0.0141], ["C", 0.3316, 0.5017, 0.0129], ["C", 0.5011, 0.8358, 0.0124], ["C", 0.5008, 0.3343, 0.015], ["C", 0.6686, 0.6678, 0.0133], ["C", 0.8324, 0.0003, 0.0127], ["C", 0.6668, 0.1668, 0.0143], ["C", 0.8369, 0.5017, 0.014], ["C", 0.9999, 0.8329, 0.0123], ["C", 0.9998, 0.3331, 0.0135], ["Si", 0.1674, 0.6683, 0.0545], ["Si", 0.3329, 0.9993, 0.055], ["Si", 0.166, 0.1663, 0.055], ["Si", 0.3324, 0.5004, 0.0546], ["Si", 0.5002, 0.8337, 0.0543], ["Si", 0.5, 0.3333, 0.0557], ["Si", 0.6677, 0.6675, 0.0547], ["Si", 0.833, 0.9999, 0.0543], ["Si", 0.6667, 0.1662, 0.0551], ["Si", 0.8344, 0.5007, 0.055], ["Si", 0.0, 0.8329, 0.0541], ["Si", 0.9996, 0.3327, 0.0547], ["C", 0.1667, 0.5, 0.0686], ["C", 0.3333, 0.8333, 0.0686], ["C", 0.1667, 1.0, 0.0686], ["C", 0.3333, 0.3333, 0.0686], ["C", 0.5, 0.6667, 0.0686], ["C", 0.5, 0.1667, 0.0686], ["C", 0.6667, 0.5, 0.0686], ["C", 0.8333, 0.8333, 0.0686], ["C", 0.6667, 1.0, 0.0686], ["C", 0.8333, 0.3333, 0.0686], ["C", 0.0, 0.6667, 0.0686], ["C", 0.0, 0.1667, 0.0686], ["Si", 0.1667, 0.5, 0.1099], ["Si", 0.3333, 0.8333, 0.1099], ["Si", 0.1667, 1.0, 0.1099], ["Si", 0.3333, 0.3333, 0.1099], ["Si", 0.5, 0.6667, 0.1099], ["Si", 0.5, 0.1667, 0.1099], ["Si", 0.6667, 0.5, 0.1099], ["Si", 0.8333, 0.8333, 0.1099], ["Si", 0.6667, 1.0, 0.1099], ["Si", 0.8333, 0.3333, 0.1099], ["Si", 0.0, 0.6667, 0.1099], ["Si", 0.0, 0.1667, 0.1099], ["C", 0.1667, 0.6667, 0.1237], ["C", 0.3333, 0.0, 0.1237], ["C", 0.1667, 0.1667, 0.1237], ["C", 0.3333, 0.5, 0.1237], ["C", 0.5, 0.8333, 0.1237], ["C", 0.5, 0.3333, 0.1237], ["C", 0.6667, 0.6667, 0.1237], ["C", 0.8333, 0.0, 0.1237], ["C", 0.6667, 0.1667, 0.1237], ["C", 0.8333, 0.5, 0.1237], ["C", 0.0, 0.8333, 0.1237], ["C", 0.0, 0.3333, 0.1237], ["Si", 0.1667, 0.6667, 0.1649], ["Si", 0.3333, 0.0, 0.1649], ["Si", 0.1667, 0.1667, 0.1649], ["Si", 0.3333, 0.5, 0.1649], ["Si", 0.5, 0.8333, 0.1649], ["Si", 0.5, 0.3333, 0.1649], ["Si", 0.6667, 0.6667, 0.1649], ["Si", 0.8333, 0.0, 0.1649], ["Si", 0.6667, 0.1667, 0.1649], ["Si", 0.8333, 0.5, 0.1649], ["Si", 0.0, 0.8333, 0.1649], ["Si", 0.0, 0.3333, 0.1649], ["C", 1.0, 0.5, 0.1785], ["C", 0.1667, 0.8333, 0.1785], ["C", 0.0, 0.0, 0.1785], ["C", 0.1667, 0.3333, 0.1785], ["C", 0.3333, 0.6667, 0.1785], ["C", 0.3333, 0.1667, 0.1785], ["C", 0.5, 0.5, 0.1785], ["C", 0.6667, 0.8333, 0.1785], ["C", 0.5, 1.0, 0.1785], ["C", 0.6667, 0.3333, 0.1785], ["C", 0.8333, 0.6667, 0.1785], ["C", 0.8333, 0.1667, 0.1785], ["Si", 1.0, 0.5, 0.2198], ["Si", 0.1667, 0.8333, 0.2198], ["Si", 0.0, 0.0, 0.2198], ["Si", 0.1667, 0.3333, 0.2198], ["Si", 0.3333, 0.6667, 0.2198], ["Si", 0.3333, 0.1667, 0.2198], ["Si", 0.5, 0.5, 0.2198], ["Si", 0.6667, 0.8333, 0.2198], ["Si", 0.5, 1.0, 0.2198], ["Si", 0.6667, 0.3333, 0.2198], ["Si", 0.8333, 0.6667, 0.2198], ["Si", 0.8333, 0.1667, 0.2198], ["C", 0.1667, 0.6667, 0.2336], ["C", 0.3333, 0.0, 0.2336], ["C", 0.1667, 0.1667, 0.2336], ["C", 0.3333, 0.5, 0.2336], ["C", 0.5, 0.8333, 0.2336], ["C", 0.5, 0.3333, 0.2336], ["C", 0.6667, 0.6667, 0.2336], ["C", 0.8333, 0.0, 0.2336], ["C", 0.6667, 0.1667, 0.2336], ["C", 0.8333, 0.5, 0.2336], ["C", 0.0, 0.8333, 0.2336], ["C", 0.0, 0.3333, 0.2336], ["H", 0.1667, 0.6667, 0.2569], ["H", 0.3333, 0.0, 0.2569], ["H", 0.1667, 0.1667, 0.2569], ["H", 0.3333, 0.5, 0.2569], ["H", 0.5, 0.8333, 0.2569], ["H", 0.5, 0.3333, 0.2569], ["H", 0.6667, 0.6667, 0.2569], ["H", 0.8333, 0.0, 0.2569], ["H", 0.6667, 0.1667, 0.2569], ["H", 0.8333, 0.5, 0.2569], ["H", 0.0, 0.8333, 0.2569], ["H", 0.0, 0.3333, 0.2569], ["O", 0.3313, 0.6712, 0.9622], ["O", 0.9834, 0.5727, 0.8944], ["Sc", 0.2434, 0.0707, 0.8713], ["La", 0.2669, 0.2488, 0.6651], ["O", 0.4734, 0.3228, 0.6961], ["O", 0.5266, 0.8843, 0.9066], ["Sc", 0.1999, 0.6422, 0.7821], ["Sc", 0.2259, 0.8269, 0.7198], ["Sc", 0.8653, 0.3041, 0.795], ["La", 0.4485, 0.85, 0.6627], ["La", 0.6016, 0.1173, 0.8669], ["O", 0.2226, 0.2718, 0.8721], ["Sc", 0.4445, 0.3757, 0.8889], ["O", 0.1574, 0.5185, 0.7467], ["O", 0.2321, 0.8384, 0.8023], ["O", 0.662, 0.828, 0.9622], ["O", 0.6673, 0.3353, 0.967], ["O", 0.8046, 0.0235, 0.8568], ["O", 0.1801, 0.8566, 0.9615], ["O", 0.6174, 0.4186, 0.9155], ["O", 0.5418, 0.7853, 0.7038], ["Sc", 0.3289, 0.4955, 0.9474], ["O", 0.4473, 0.5475, 0.9108], ["O", 0.7002, 0.5483, 0.7343], ["La", 0.656, 0.5512, 0.6706], ["La", 0.7189, 0.779, 0.7376], ["La", 0.9856, 0.8001, 0.8063], ["O", 0.9529, 0.1773, 0.8074], ["O", 0.9133, 0.6734, 0.8477], ["O", 0.8267, 0.483, 0.6868], ["O", 0.2452, 0.0046, 0.7418], ["O", 0.3449, 0.1493, 0.6326], ["O", 0.1663, 0.3267, 0.964], ["Sc", 0.7245, 0.136, 0.7374], ["Sc", 0.0121, 0.1716, 0.8511], ["La", 0.0331, 0.8238, 0.6661], ["O", 0.4824, 0.4808, 0.6346], ["O", 0.9981, 0.4882, 0.6351], ["O", 0.9879, 0.3243, 0.6852], ["Sc", 0.3341, 0.8048, 0.8382], ["Sc", 0.3794, 0.0129, 0.7717], ["La", 0.8455, 0.0212, 0.6724], ["O", 0.2387, 0.6807, 0.6905], ["O", 0.3201, 0.648, 0.6337], ["O", 0.3493, 0.168, 0.7907], ["O", 0.5441, 0.9155, 0.8341], ["O", 0.3413, 0.8064, 0.7514], ["O", 0.8397, 0.6709, 0.6344], ["Sc", 0.6605, 0.6144, 0.9373], ["Sc", 0.165, 0.021, 0.9414], ["O", 0.1939, 0.8318, 0.6326], ["O", 0.1636, 0.3447, 0.6338], ["Sc", 0.0687, 0.33, 0.7257], ["O", 0.4742, 0.6026, 0.7553], ["O", 0.3064, 0.6633, 0.8709], ["O", 0.8213, 0.168, 0.9633], ["O", 0.0021, 0.998, 0.6349], ["Sc", 0.2621, 0.4722, 0.8493], ["Sc", 0.0729, 0.0294, 0.7334], ["O", 0.8226, 0.6479, 0.9628], ["Sc", 0.9319, 0.728, 0.8891], ["O", 0.6998, 0.7913, 0.7999], ["O", 0.4599, 0.233, 0.8579], ["O", 0.0831, 0.0515, 0.6905], ["Sc", 0.8216, 0.3249, 0.661], ["Sc", 0.6544, 0.0002, 0.9415], ["La", 0.2774, 0.7813, 0.9145], ["O", 0.2653, 0.4427, 0.6988], ["O", 0.3345, 0.9403, 0.8687], ["O", 0.3409, 0.1676, 0.9108], ["Sc", 0.9422, 0.4911, 0.8487], ["Sc", 0.7381, 0.9854, 0.8125], ["O", 0.1691, 0.2333, 0.749], ["O", 0.5663, 0.466, 0.7934], ["O", 0.501, 0.0149, 0.9635], ["O", 0.0204, 0.5116, 0.9652], ["Sc", 0.3536, 0.6307, 0.7231], ["O", 0.4964, 0.4964, 0.9663], ["O", 0.0066, 0.005, 0.9637], ["O", 0.0013, 0.5323, 0.8033], ["O", 0.538, 0.1592, 0.7411], ["O", 0.3258, 0.631, 0.8127], ["O", 0.0461, 0.3779, 0.855], ["O", 0.0146, 0.7353, 0.7251], ["O", 0.9808, 0.954, 0.7726], ["Sc", 0.5114, 0.2159, 0.9388], ["O", 0.823, 0.1673, 0.6338], ["O", 0.6713, 0.3368, 0.6351], ["O", 0.6947, 0.0961, 0.7813], ["O", 0.2616, 0.349, 0.8127], ["La", 0.8565, 0.3993, 0.9326], ["O", 0.0951, 0.0345, 0.834], ["Sc", 0.5072, 0.6137, 0.7994], ["Sc", 0.8693, 0.5247, 0.7276], ["La", 0.4568, 0.3609, 0.7483], ["O", 0.772, 0.3087, 0.8336], ["O", 0.7589, 0.7345, 0.9016], ["Sc", 0.1604, 0.4976, 0.6629], ["O", 0.6557, 0.8474, 0.636], ["O", 0.1084, 0.9088, 0.9014], ["O", 0.8669, 0.0654, 0.7266], ["O", 0.4813, 0.5181, 0.8494], ["O", 0.8716, 0.3379, 0.7475], ["O", 0.3366, 0.9686, 0.687], ["O", 0.3391, 0.1672, 0.9663], ["La", 0.5897, 0.758, 0.8749], ["Sc", 0.5012, 0.1536, 0.6985], ["O", 0.8101, 0.7915, 0.6904], ["Sc", 0.4369, 0.3265, 0.8221], ["Sc", 0.1347, 0.1603, 0.7928], ["O", 0.6587, 0.1725, 0.9155], ["O", 0.6736, 0.134, 0.689]]}, "definitions": "The barrier for holes is the channel's valence edge less the insulator's, and that for electrons is the insulator's conduction edge less the channel's. By our own rule, the glass's valence edge passes over one filled level for every 20 anions, which in oxides usually puts it 0.2 to 0.7 eV under the highest, and with nitrogen can put it further. Its conduction edge passes over up to as many empty levels that are spread over fewer than ten atoms.", "run_times": ["r²SCAN and HSE06 on the channel's crystal (8 atoms): 8 s on 16 vCPUs (Intel Xeon).", "melt, quench and vibrations of the glass with PET-MAD, 6 runs (100 atoms): 1,862 to 2,457 s each on 4 vCPUs (AMD EPYC).", "r²SCAN relaxation of the glass in the DFT code, 6 runs (100 atoms): 125 to 607 s each on 16 vCPUs (AMD EPYC, Intel Xeon).", "levels of the glass in the DFT code, once with HSE06 and twice with dielectric-dependent PBE0, 6 runs (100 atoms): 281 to 528 s each on 16 vCPUs (AMD EPYC).", "melt and quench of the insulator on the channel with PET-MAD, 10 runs (280 atoms): 699 to 2,310 s each on 16 vCPUs (AMD EPYC, Intel Xeon).", "r²SCAN relaxation of the stack in the DFT code, 10 runs (376 atoms): 178 to 380 s each on 16 vCPUs (AMD EPYC, Intel Xeon)."]}